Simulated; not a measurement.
{"formula": "Ge2SeS", "space_group": "P2_1/m", "property": "one free layer's structure and bands, and the energy to peel it off the crystal", "method": {"name": "r²SCAN+rVV10, with HSE06 for the gap that is marked so", "program": "dft", "known_error": "In our tests its exfoliation energies lay within the wide scatter of measurements for three crystals and 35% under the one measurement for a fourth, the gaps of 11 monolayers were on average a fifth narrower than tunnelling spectra give on a substrate (which itself narrows them), and the ionisation energies of three dichalcogenides were within 0.15 eV of the usual values on a substrate, so that with the narrow gaps their affinities came out 0.4 to 0.6 eV too large, while wide-gap BN's ionisation energy was 1.5 eV too small. Those tests were all without HSE06."}, "notes": ["X lies along the layer's a, and Y along its b.", "The layer's values leave out spin–orbit coupling.", "The layer was relaxed with about 14 Å of vacuum between its images, keeping its symmetry, and wasn't tested for distortions or unstable vibrations. Its cell is converged to about 0.3% by its stress, with any steps made between relaxations in fixed cells.", "The space group and the ground state are the bulk crystal's, as are the sizes of the errors in the later notes, though their warnings about the method hold for the layer too.", "The remaining notes are on the crystal's structure and ground state.", "The gap in r²SCAN+rVV10 is typically 20 to 30% too narrow, by our tests."], "caution": "Some of these results are doubtful; see the notes after them.", "structure": {"free_layer": {"layer_group_in_its_standard_setting": "pm11", "cell": {"a": 3.643, "b": 4.653, "gamma": 90.0}, "columns": ["element", "x", "y", "height_Å"], "atoms": [["Ge", 0.0, 0.1867, -1.3], ["Ge", 0.5, 0.6571, 1.3], ["Se", 0.5, 0.8116, -1.131], ["S", 0.0, 0.3143, 1.019]], "relaxed_in": "r²SCAN+rVV10"}, "bulk_crystal": {"cell": {"a": 4.499, "b": 3.708, "c": 10.725, "beta": 90.54}, "sites": [["Ge", "2e", 0.1103, 0.25, 0.3669], ["Ge", "2e", 0.3631, 0.25, 0.8847], ["Se", "2e", 0.5082, 0.25, 0.6536], ["S", "2e", 0.9856, 0.25, 0.1462]], "relaxed_in": "r²SCAN+rVV10", "starting_structure": "an ordered model of a disordered alloy, made by putting other elements into a structure from the Materials Project or the Crystallography Open Database and relaxing it with the learned potential PET-OMat"}}, "values": {"exfoliation_energy_meV_per_Å2": 30.1, "exfoliation_energy_meV_per_atom": 126, "layer_band_gap_eV": 1.87, "layer_gap_is_direct": null, "layer_least_direct_gap_eV": 1.97, "layer_least_direct_gap_at": "Γ", "layer_band_gap_hse06_eV": 2.21, "layer_ionisation_energy_eV": 5.25, "layer_electron_affinity_eV": 3.39, "layer_magnetic_order": "none", "layer_thickness_between_outermost_nuclei_Å": 2.6, "layer_strain_when_freed_percent": {"least": -1.7, "greatest": 3.4}, "layer_spacing_in_the_crystal_Å": 5.36, "shortest_contact_between_layers_Å": 3.29}, "ground_state": {"method": "r²SCAN+rVV10", "program": "dft", "energy_above_hull_meV_per_atom": 30, "magnetic_order": "none"}, "notes_on_the_results": {"notes": ["The layer's gap comes out indirect, with its valence top at a point 0.8 of the way from Γ to Y and its conduction bottom at a point 0.8 of the way from Γ to X, but by under 0.1 eV, too little for the method to settle.", "In HSE06, by the DFT code, at the same positions and without spin–orbit coupling, the layer's gap is 2.21 eV, indirect by 0.21 eV. The crystal's gap in HSE06 is 1.54 eV.", "The shortest contact between the crystal's layers is Ge–S, which may be partly a chemical bond, unlike those in the van der Waals crystals of our tests."]}, "run_times": {"this_property": ["r²SCAN+rVV10 single point, 14 runs: from 8 s to 11 s (both of those: 8 atoms, 90 k-points) on 4 vCPUs (AMD EPYC), summing to 2.1 min.", "r²SCAN+rVV10 relaxation in a fixed cell, 5 runs (4 atoms, 30 k-points, cell with vacuum): from 11 s to 13 s (both of those: 6 steps) on 4 vCPUs (AMD EPYC), summing to 58 s.", "r²SCAN+rVV10 single point with band energies, 3 runs (4 atoms, 35 k-points, cell with vacuum): from 8 s (bands at 10 k-points) to 18 s (bands at 74 k-points) on 4 vCPUs (AMD EPYC), summing to 42 s.", "HSE06 single point with band energies, 2 runs: 21 s (4 atoms, 50 k-points, bands at 3 k-points) and 28 s (8 atoms, 96 k-points, bands at 4 k-points) on 16 vCPUs (AMD EPYC).", "Together these used 28 vCPU-minutes."]}}